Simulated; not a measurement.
{"formula": "VPt6Ag", "space_group": "P4/mmm", "property": "magnetocrystalline anisotropy and orbital moments", "method": {"name": "r²SCAN with spin–orbit coupling, in the projected form, by second variation, summed by tetrahedra", "program": "dft", "known_error": "On 20 ferromagnetic metals in our tests, given their measured structures and orders, it had the measured easy direction for 16 and the anisotropy constant within a factor of two for 10, but another order can reverse its sign. r²SCAN has no unique form for spins that can tilt. On 60 random magnets with small cells, in the DFT code but with smearing, older PAW data and coarser k-meshes, the spin–orbit part in its multicollinear form, which we trust less, differed from the projected form's by a median of 21%, and had the other sign for 6. In the projected form, second variation came within 10% of self-consistent runs for 56 of the 58 of those that had both."}, "notes": ["In the calculated order, spins are opposed in all of the V–V pairs at 3.93 Å and in none at 5.56 Å. The real crystal's pattern can be another.", "With so heavy an element, second variation can be a third off a self-consistent result.", "The anisotropy is for 0 K, and includes the dipolar energy. We haven't tested the orbital moments against measurements.", "The remaining notes are on the crystal's structure and ground state.", "r²SCAN can give a metal moments that are too large, or that the real one lacks, and can choose the wrong order."], "values": {"anisotropy_constant_MJ_per_m3": -0.67, "anisotropy_energy_meV_per_magnetic_atom": -0.51, "easy_plane_at_right_angles_to": "c", "direction_is_clear_of_the_k_point_error": true, "orbital_moments_μB": {"spins along c": {"V": 0.08}, "spins along a": {"V": 0.093}}}, "structure": {"cell": {"a": 3.928, "c": 7.841}, "sites": [["V", "1a", 0, 0, 0], ["Pt", "1c", 0.5, 0.5, 0], ["Pt", "1d", 0.5, 0.5, 0.5], ["Pt", "4i", 0, 0.5, 0.2382], ["Ag", "1b", 0, 0, 0.5]], "relaxed_in": "r²SCAN", "starting_structure": "a calculated one from the Alexandria database"}, "ground_state": {"method": "r²SCAN", "program": "dft", "energy_above_hull_meV_per_atom": 9, "magnetic_order": "antiferromagnetic"}, "notes_on_the_results": {"notes": ["Spin–orbit coupling is added to the collinear state by second variation. In r²SCAN the spin moments within atomic spheres are V ±1.18 μB.", "The spins lie in the plane at right angles to c. Along c they cost 0.51 meV per magnetic atom more, so K = −0.67 MJ/m³, to within about 0.20 from the k-points and how they are summed.", "In meV per magnetic atom, the energy along a less that along c is made of −0.202 from spin–orbit coupling in second variation with smearing, −0.306 from removing the smearing and +0.002 from the dipolar fields between the atoms (without a sample's shape). Half the change in each element's spin–orbit energy is V +0.097, Pt −0.376, Ag −0.097. That splits what two elements cause together equally between them, and would add up to the first part if second order were exact. Here the shares add up to −0.377, which is far from it, so they are at best a rough guide to which element causes the anisotropy.", "Orbital moments are means over a site's atoms, projected on orthogonalised (Löwdin) atomic orbitals, in second variation, and positive where parallel to the atom's spin.", "The dipolar part is summed over the spin density of the run without spin–orbit coupling. It leaves out each atom's field on itself, taking an atom to be all the points that lie nearest to it.", "In its projected form, r²SCAN sees the spin density only along the direction that is being tested, so a tilt of the spins away from that direction has no exchange field.", "By the DFT code's own check, second variation's spin–orbit part may be off even in sign, through terms of higher order in the coupling or too coarse a k-mesh.", "The finest k-mesh has 3,969 points. The directions' energies are summed on it by tetrahedra, which have no smearing but converge more slowly with the k-mesh. The density, the spin and orbital moments and the elements' shares have a Gaussian smearing of 0.1 eV. The PAW data and the cutoff, of 627 eV, are the defaults of the DFT code."]}, "run_times": {"this_property": ["r²SCAN single point (16 atoms, 147 k-points, spin-polarised): 44 s on 4 vCPUs (Intel Xeon).", "NumPy and SciPy, dipolar sum over the spin density: 15 s on 4 vCPUs (Intel Xeon).", "r²SCAN single point with force-theorem magnetic anisotropy, continued from the converged state, 2 runs (16 atoms, 147 k-points, spin-polarised): 6.5 min (1,176-point k-mesh for the non-self-consistent bands) and 15 min (3,969-point k-mesh for the non-self-consistent bands) on 4 vCPUs (Intel Xeon).", "Together these used 89 vCPU-minutes."]}}